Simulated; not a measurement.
{"formula": "Na2CuH3", "space_group": "Cmce", "property": "point defect", "of": {"defect": "interstitial H"}, "method": {"name": "HSE06 supercell at one k-point, with the atoms held where r²SCAN left them after a search in PBEsol, and corrected for its size", "program": "VASP 6.6.1, with our DFT code for the band gap and the permittivities, and pydefect 0.10.1 for the correction", "known_error": "Hydrogen's levels were 0.09 eV from measured ones on average in eight semiconductors, though in wide gaps it came out deep where a shallow state is also seen."}, "notes": ["Charges from +1 to −1 were calculated, in a supercell of 96 atoms whose images lie 10.1 Å apart. There, at one mean-value k-point, away from Γ, VASP relaxed twelve defect structures with PBEsol, and then, with r²SCAN, the best at each charge that the defect held. A relaxation stops, often at its first step in the second functional, once it is predicted to gain under 4 meV more in the first or 8 meV in the second, and that gain is counted. One that runs out of steps may have up to 50 meV left. The size correction (after Kumagai and Oba) uses a static permittivity of 9.9 to 12.4 by axis.", "Only its likeliest places were calculated, so a lower one may have been missed. Only the nearest neighbours are listed, so longer bonds may be left out.", "The remaining notes are on the crystal's structure and ground state.", "The gap in r²SCAN is typically 20 to 30% too narrow, by our tests."], "caution": "Some of these results are doubtful; see the notes after them.", "structure": {"cell": {"a": 5.058, "b": 9.865, "c": 11.423}, "sites": [["Na", "8f", 0, 0.0472, 0.1527], ["Na", "8f", 0, 0.1508, 0.5708], ["Cu", "8f", 0, 0.2462, 0.3298], ["H", "8e", 0.25, 0.303, 0.25], ["H", "8f", 0, 0.0868, 0.366], ["H", "8f", 0, 0.1553, 0.9456]], "relaxed_in": "r²SCAN", "starting_structure": "a guess, made by putting other elements into another crystal's structure, and relaxing or resizing it with learned potentials"}, "values": {"host_band_gap_eV": 3.65, "stable_charges": [1, 0, -1], "transition_levels": [{"charges": "+1/0", "above_valence_band_eV": 1.58, "below_conduction_band_eV": 2.07}, {"charges": "0/-1", "above_valence_band_eV": 1.73, "below_conduction_band_eV": 1.92}]}, "ground_state": {"method": "r²SCAN", "program": "our DFT code", "energy_above_hull_meV_per_atom": 0, "magnetic_order": "none"}, "notes_on_the_results": {"notes": ["VASP then ran HSE06 on four of the defect's structures and on the perfect cell, with the atoms held. Those are the states that were stable in r²SCAN or might become so, and the hybrid hasn't tested any other charge. The valence-band top is the perfect cell's highest level, moved by r²SCAN's step from its k-point to the true top, and the gap of 3.6 eV is HSE06's by our DFT code.", "As the Fermi level rises through the gap, the defect's charge goes from +1 to 0, then −1. (+1/0) lies 1.58 eV above the valence-band top and 2.07 eV below the conduction-band bottom. (0/−1) lies 1.73 eV above the valence-band top and 1.92 eV below the conduction-band bottom.", "Counting from the valence-band top, the study from r²SCAN's energies, in the same gap, has (+1/0) at 1.74 eV; (0/−1) at 1.82 eV.", "At a charge of −1, it has 4 Na at 2.02 to 2.07 Å. At a charge of 0, with one unpaired electron and 69% of the atoms' spin on two Cu and one H, it has 2 Cu at 1.65 Å and 2 Na at 2.16 Å. At a charge of +1, it has 2 Cu at 1.59 Å, 1 H at 1.92 Å and 2 Na at 2.24 Å.", "The charge 0 is stable by only 0.07 eV, which is within this method's error, so it may not be stable at all. HSE06 often makes so wide a gap too narrow, by a few tenths of an eV or, in the widest, by over 2 eV, so levels may lie further from one edge or both than is given, and one just inside the true gap may be missed.", "The remaining notes are on the crystal's structure and ground state.", "Learned potentials relaxed some other structures of this formula and put them higher, and DFT didn't calculate them, so one may still be lower."]}, "run_times": {"this_property": ["Our DFT code, r²SCAN single point (24 atoms, 30 k-points): 9 s on 4 vCPUs (Intel Xeon).", "Our DFT code, HSE06 single point with band energies (24 atoms, 30 k-points, bands at 2 k-points): 54 s on 16 vCPUs (AMD EPYC).", "Our DFT code, r²SCAN single point with band energies (24 atoms, 108 k-points, bands at 4 k-points): 18 s on 4 vCPUs (Intel Xeon).", "Our DFT code, r²SCAN DFPT Γ-point phonons, permittivity and Born charges with their ground state (24 atoms, 81 k-points, further k-points of its own for the field's response): 84 s on 16 vCPUs (Intel Xeon).", "pydefect, finite-size charge corrections, 20 runs: 2 to 3 s each on 4 vCPUs (AMD EPYC), summing to 44 s.", "Its runs, timed or not, include those on the perfect crystal, and the semilocal search for the defect's structures."]}}